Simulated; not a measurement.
{"formula": "Li2B12H12", "space_group": "P2_1/c", "property": "band gap", "method": {"name": "HSE06, without phonons or spin–orbit coupling, but for the values that name the coupling", "program": "dft"}, "notes": ["Coordinates of k are in the reciprocal axes of the conventional cell."], "caution": "The crystal's structure or ground state is in some doubt; see the notes after the results.", "structure": {"cell": {"a": 6.724, "b": 9.36, "c": 9.802, "beta": 131.44}, "sites": [["Li", "4e", 0.1258, 0.1722, 0.2195], ["B", "4e", 0.2581, 0.5962, 0.316], ["B", "4e", 0.1857, 0.0433, 0.9003], ["B", "4e", 0.3188, 0.0836, 0.7973], ["B", "4e", 0.3381, 0.6162, 0.5276], ["B", "4e", 0.5526, 0.5514, 0.3603], ["B", "4e", 0.4371, 0.1752, -0.0023], ["H", "4e", 0.0839, 0.6637, 0.1855], ["H", "4e", -0.0392, 0.0712, 0.8266], ["H", "4e", 0.1891, 0.1409, 0.6517], ["H", "4e", 0.2223, 0.6995, 0.546], ["H", "4e", 0.5785, 0.5855, 0.2552], ["H", "4e", 0.3971, 0.1999, 0.4981]], "relaxed_in": "r²SCAN", "starting_structure": "a calculated one from the Materials Project"}, "values": {"band_gap_eV": 6.88, "gap_type": "direct", "valence_top_at": "Γ", "conduction_bottom_at": "Γ", "least_direct_gap_eV": 6.88, "band_gap_with_spin_orbit_eV": 6.88}, "ground_state": {"method": "r²SCAN", "program": "dft", "energy_above_hull_meV_per_atom": 0, "band_gap_eV": 6.1, "magnetic_order": "none"}, "notes_on_the_results": {"notes": ["The valence bands are as high at the zone-boundary point k = (0, 0.5, 0), to within 0.01 eV.", "Spin–orbit coupling doesn't change the gap in r²SCAN on this structure, and so is taken not to change HSE06's.", "The remaining notes are on the crystal's structure and ground state.", "The crystal's relaxation moved far from the starting structure."], "on_the_method": {"known_error": "In our tests on 19 crystals other than halides to which it gave over 6 eV, HSE06 missed the measured gap, mostly an edge of absorption, by 0.65 eV on average, and was usually too narrow."}}, "run_times": {"this_property": ["HSE06 single point with band energies (52 atoms, 12 k-points, bands at 6 k-points): 16 s on 16 vCPUs (AMD EPYC).", "r²SCAN+SOC single point with band energies (52 atoms, 24 k-points, with a search for the band edges over many further k-points): 23 s on 16 vCPUs (AMD EPYC).", "Together these used 10 vCPU-minutes.", "Of these, the runs added for a study of the band edges with spin–orbit coupling (methods run: r²SCAN+SOC) used 6.1 vCPU-minutes.", "A calculation may also rest on runs that weren't added for it."]}}